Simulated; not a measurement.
{"formula": "Sb(N3)3", "space_group": "P-1", "property": "relaxed structure and formation energy", "method": {"name": "r²SCAN+rVV10", "program": "dft", "known_error": "On crystals of molecules or chains in our tests, it missed measured formation enthalpies by 0.07 eV per atom and volumes by 3% on average. Its competing phases and elements may have used any of our builds. Put on one zero, their energies agreed within 0.13 meV per atom in nine of ten, but about one magnetic run in fifty ended in another state."}, "notes": ["The values with spin–orbit coupling rest on a further run, with no atom moved. All the others leave it out.", "The hull is built from a list of measured and predicted phases of these elements, in the same method. Most of those were relaxed by a learned potential and then loosely by DFT, which in a few left the potential's cell as it was.", "The cohesive energy is relative to free atoms, and not to free molecules.", "A label such as N1 counts that element's sites, in the structure's order.", "The formation energy is relative to rhombohedral Sb and N₂ molecules.", "r²SCAN makes azides too stable beside N₂. In our tests without dispersion, 11 metal azides all came out below their measured formation enthalpies (Gray and Waddington, 1956, Proc. R. Soc. Lond. A 235, 106), by 0.5 to 1.1 eV for each N₃ group. So an azide can seem stable though the real one would release energy by giving off N₂.", "In a crystal of molecules, the gap in r²SCAN+rVV10 was typically 35 to 45% narrower than by G₀W₀ in our tests."], "structure": {"cell": {"a": 6.537, "b": 6.851, "c": 6.912, "alpha": 83.31, "beta": 66.86, "gamma": 83.92}, "sites": [["Sb", "2i", 0.1714, 0.4487, 0.187], ["N", "2i", 0.1195, 0.3912, 0.845], ["N", "2i", 0.1309, 0.6526, 0.4235], ["N", "2i", 0.1947, 0.8176, 0.3612], ["N", "2i", 0.2, 0.9128, 0.8061], ["N", "2i", 0.2558, 0.9715, 0.3065], ["N", "2i", 0.269, 0.3383, 0.6846], ["N", "2i", 0.2837, 0.7919, 0.8822], ["N", "2i", 0.3774, 0.6615, 0.959], ["N", "2i", 0.4094, 0.288, 0.5366]], "relaxed_in": "r²SCAN+rVV10", "before_relaxation": {"source": "a measured one from the Crystallography Open Database", "space_group": "P-1", "cell": {"a": 6.669, "b": 6.904, "c": 7.031, "alpha": 83.65, "beta": 65.85, "gamma": 83.59}, "sites": [["Sb", "2i", 0.17, 0.4538, 0.1846], ["N", "2i", 0.1127, 0.3909, 0.8444], ["N", "2i", 0.1364, 0.6458, 0.4185], ["N", "2i", 0.1992, 0.8114, 0.3589], ["N", "2i", 0.2, 0.9062, 0.807], ["N", "2i", 0.2559, 0.9634, 0.3088], ["N", "2i", 0.2619, 0.3332, 0.6828], ["N", "2i", 0.2798, 0.7867, 0.8815], ["N", "2i", 0.375, 0.6537, 0.9561], ["N", "2i", 0.4045, 0.2814, 0.5377]]}}, "values": {"formation_energy_eV_per_atom": 0.571, "energy_above_hull_meV_per_atom": 613, "cohesive_energy_eV_per_atom": 4.02, "band_gap_eV": 2.63, "gap_is_direct": false, "least_direct_gap_eV": 2.67, "density_g_per_cm3": 2.92, "volume_Å3_per_atom": 14.11, "magnetic_order": "none", "formation_energy_with_spin_orbit_eV_per_atom": 0.575, "band_gap_with_spin_orbit_eV": 2.58, "least_direct_gap_with_spin_orbit_eV": 2.63, "dimensions_of_bonding": 0, "is_polar": false, "nearest_neighbours_Å": {"N–N": 1.13, "Sb–N": 2.15}, "neighbours": {"Sb": "6 N (3 at 2.15 to 2.19 and 3 at 2.59 to 2.77 Å) [3 more N at 2.92 to 2.97 Å]", "N1, N2 and N8": "1 N at 1.22 Å and 2 Sb (1 at 2.15 to 2.19 and 1 at 2.59 to 2.77 Å)", "N3, N6 and N7": "2 N at 1.13 to 1.22 Å (178 to 179° apart)", "N4, N5 and N9": "1 N at 1.13 to 1.14 Å"}, "shortest_distances_of_other_pairs_Å": {"Sb–Sb": 4.0}, "lowest_mixture_of_other_formulas": [{"formula": "N2", "space_group": "P4_2/mnm", "share_of_atoms": 0.9, "formation_energy_eV_per_atom": -0.047, "structure_is_from": "the Materials Project"}, {"formula": "Sb", "share_of_atoms": 0.1}], "energy_above_that_mixture_meV_per_atom": 613}, "measured": ["Measured at 103 K: a = 6.669 Å, b = 6.904 Å, c = 7.031 Å, α = 83.65°, β = 65.85° and γ = 83.59° (Chem.Commun., 2011; COD 7106121). The relaxed volume is 3.6% smaller. In the measured cell, the relaxed fractional coordinates put every atom within 0.07 Å of its measured place."], "notes_on_the_results": {"notes": ["DFT reaches this structure both by itself and after a learned potential has taken the relaxation's first steps. No distortion of lower symmetry was looked for, except any that an order of spins or orbitals brings, so the crystal may be unstable against one.", "Through its 6 N, Sb shares edges with 3 Sb.", "The strongest bonds, judged by their lengths, form separate Sb₂N₁₈ groups, and the shortest contact between those is N–N at 2.69 Å.", "Another structure of this formula, a measured one (COD 1534958) in space group R-3, made of separate SbN₉ molecules, lies 1 meV per atom above the crystal, which counts as a tie, and has nearly the same volume.", "No moments survive from a start with parallel spins.", "The band gap is indirect, from Γ to the zone-boundary point k = (0, 0.5, 0). The least direct gap lies at Γ. Here k is in the reciprocal axes of the conventional cell."]}, "run_times": {"relaxation_and_ground_state": ["r²SCAN+rVV10 single point, 3 runs (20 atoms): from 10 s to 21 s (both of those: 36 k-points, spin-polarised) on 4 vCPUs, summing to 41 s.", "r²SCAN+rVV10 relaxation, 3 runs (20 atoms): from 12 s (3×3×3 k-mesh, 7 steps) to 44 s (36 k-points, 11 steps) on 4 vCPUs, summing to 75 s.", "r²SCAN+rVV10 relaxation (20 atoms, 150 k-points, 2 steps): 20 s on 16 vCPUs (Intel Xeon).", "r²SCAN+rVV10 single point with band energies, 2 runs (20 atoms, 36 k-points): 23 s (bands at 14 k-points) and 37 s (bands at 101 k-points) on 4 vCPUs (Intel Xeon).", "r²SCAN+rVV10+SOC single point with band energies (20 atoms, 3×3×3 k-mesh, bands at 12 k-points): 51 s on 4 vCPUs (Intel Xeon Platinum 8488C).", "Together these used 20 vCPU-minutes."]}}